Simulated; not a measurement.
{"formula": "(H3O)Cl", "space_group": "R3m", "property": "relaxed structure and formation energy", "method": {"name": "r²SCAN+rVV10", "program": "dft", "known_error": "On molecular and organic crystals with hydrogen in our tests, none with a Hubbard U, it put 14 formation energies 0.1 eV per atom below their measured enthalpies, and made volumes 5% too small, on average. Its competing phases and elements may have used any of our builds. Put on one zero, their energies agreed within 0.13 meV per atom in nine of ten, but about one magnetic run in fifty ended in another state."}, "notes": ["The hull is built from a list of measured and predicted phases of these elements, in the same method. Most of those were relaxed by a learned potential and then loosely by DFT, which in a few left the potential's cell as it was.", "The formation energy leaves out zero-point energy, which matters with so much hydrogen.", "The cohesive energy is relative to free atoms, and not to free molecules.", "The formation energy is relative to O₂ molecules, H₂ molecules and Cl₂ molecules.", "In a crystal of molecules, the gap in r²SCAN+rVV10 was typically 35 to 45% narrower than by G₀W₀ in our tests."], "caution": "Some of these results are doubtful; see the notes after them.", "values": {"formation_energy_eV_per_atom": -0.969, "energy_above_hull_meV_per_atom": 0, "cohesive_energy_eV_per_atom": 3.2, "band_gap_eV": 5.91, "gap_is_direct": true, "least_direct_gap_eV": 5.91, "density_g_per_cm3": 1.67, "volume_Å3_per_atom": 10.84, "magnetic_order": "none", "dimensions_of_bonding": 0, "is_polar": true, "nearest_neighbours_Å": {"O–H": 1.01, "H–Cl": 1.93}, "neighbours": {"O": "3 H at 1.01 Å", "H": "1 O at 1.01 Å, facing 1 Cl at 1.93 Å (O–H···Cl 180°)", "Cl": "3 H at 1.93 Å"}, "lowest_mixture_of_other_formulas": [{"formula": "(H3O)Cl·H2O", "space_group": "P2_1/c", "share_of_atoms": 0.8, "formation_energy_eV_per_atom": -1.013, "structure_is_from": "the Materials Project"}, {"formula": "HCl", "space_group": "Cmc2_1", "share_of_atoms": 0.2, "formation_energy_eV_per_atom": -0.632, "structure_is_from": "the Materials Project"}], "energy_above_that_mixture_meV_per_atom": -32}, "structure": {"cell": {"a": 4.829, "c": 8.049}, "sites": [["O", "3a", 0, 0, 0], ["H", "9b", 0.1146, 0.8854, 0.0412], ["Cl", "3a", 0, 0, 0.4518]], "relaxed_in": "r²SCAN+rVV10", "before_relaxation": {"source": "a calculated one from the Materials Project", "space_group": "R3m", "cell": {"a": 4.782, "c": 10.45}, "sites": [["O", "3a", 0, 0, 0], ["H", "9b", 0.1172, 0.8828, 0.0328], ["Cl", "3a", 0, 0, 0.4315]]}}, "notes_on_the_results": {"notes": ["DFT reaches this structure both by itself and after a learned potential has taken the relaxation's first steps. No distortion of lower symmetry was looked for, except any that an order of spins or orbitals brings, so the crystal may be unstable against one.", "The crystal's relaxation moved far from the starting structure.", "The strongest bonds, judged by their lengths, form separate H₃O groups and single Cl atoms, and the shortest contact between those is H–Cl at 1.93 Å. Between atoms other than H it is O–Cl at 2.95 Å.", "An estimate puts this formula's other structure higher. It rests on a stored DFT result in the DFT code's r²SCAN, shifted by a fit to the scale of the DFT code's r²SCAN+rVV10. Only the shift depends on a structure that a learned potential relaxed.", "No moments survive from a start with parallel spins.", "The band gap is direct, at Γ."]}, "run_times": {"relaxation_and_ground_state": ["r²SCAN+rVV10 single point, 2 runs (5 atoms, spin-polarised): 5 s (5×5×5 k-mesh) and 6 s (175 k-points) on 4 vCPUs (Intel Xeon).", "r²SCAN+rVV10 relaxation, 4 runs (5 atoms): from 5 s (5×5×5 k-mesh, 2 steps) to 11 s (80 k-points, 10 steps) on 4 vCPUs (Intel Xeon), summing to 33 s.", "r²SCAN+rVV10 single point with band energies, 2 runs (5 atoms, 175 k-points): 3 s (bands at 3 k-points) and 6 s (bands at 137 k-points) on 4 vCPUs (Intel Xeon).", "Together these used 3.5 vCPU-minutes."]}}